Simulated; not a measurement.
{"formula": "La4Ni4Bi3Sb5", "space_group": "P-4m2", "property": "relaxed structure and formation energy", "method": {"name": "r²SCAN+rVV10", "program": "dft"}, "notes": ["A learned potential took the relaxation's first steps, and DFT finished it. No distortion of lower symmetry was looked for, except any that an order of spins or orbitals brings, so the crystal may be unstable against one.", "The hull is built from a list of measured and predicted phases of these elements, in the same method. Most of those were relaxed by a learned potential and then loosely by DFT, which in a few left the potential's cell as it was.", "In our tests the cohesive energies of 22 transition metals missed by 0.4 eV per atom on average, and a compound carries its elements' errors in proportion.", "Without spin–orbit coupling, which lowers free atoms of Tl, Pb, Bi and Po, the cohesive energy is too high.", "The states at the Fermi level are averaged over about 0.1 eV.", "A label such as La1 counts that element's sites, in the structure's order.", "Our list of phases has no other structure of this formula, so none was compared."], "values": {"formation_energy_eV_per_atom": -0.818, "energy_above_hull_meV_per_atom": 11, "cohesive_energy_eV_per_atom": 4.45, "band_gap_eV": 0.0, "states_at_fermi_level_per_eV_per_atom": 0.63, "unenhanced_sommerfeld_coefficient_mJ_per_K2_per_mol_of_atoms": 1.49, "density_g_per_cm3": 8.43, "volume_Å3_per_atom": 24.95, "magnetic_order": "none", "formation_energy_with_spin_orbit_eV_per_atom": -0.816, "band_gap_with_spin_orbit_eV": 0.0, "states_at_fermi_level_with_spin_orbit_per_eV_per_atom": 0.61, "dimensions_of_bonding": 3, "is_polar": false, "nearest_neighbours_Å": {"Ni–Sb": 2.55, "Bi–Bi": 3.15, "Bi–Sb": 3.15, "La–Ni": 3.22}, "neighbours": {"La1": "4 Ni at 3.22 Å, 4 Sb at 3.33 Å and 4 Bi at 3.51 Å [1 more Sb at 3.57 Å]", "La2": "4 Ni at 3.24 Å, 6 Sb (4 at 3.34 and 2 at 3.47 Å) and 2 Bi at 3.47 Å [1 more Sb at 3.60 Å]", "Ni1 and Ni2": "4 Sb at 2.55 Å, 4 Ni at 3.15 Å and 4 La at 3.22 to 3.24 Å", "Bi1 and Bi2": "4 Bi at 3.15 Å and 4 La at 3.51 Å", "Bi3": "4 Sb at 3.15 Å and 4 La at 3.47 Å", "Sb1": "4 Bi at 3.15 Å and 4 La at 3.47 Å", "Sb2 and Sb3": "4 Ni at 2.55 Å and 4 La at 3.33 to 3.34 Å [1 more La at 3.57 to 3.60 Å]"}, "lowest_mixture_of_other_formulas": [{"formula": "LaNi2Sb2", "space_group": "P4/nmm", "share_of_atoms": 0.625, "formation_energy_eV_per_atom": -0.757, "structure_is_by_analogy": true}, {"formula": "LaBi2", "space_group": "C2/m", "share_of_atoms": 0.188, "formation_energy_eV_per_atom": -0.887, "structure_is_from": "our own calculations"}, {"formula": "LaSb", "space_group": "Fm-3m", "share_of_atoms": 0.125, "formation_energy_eV_per_atom": -1.52, "structure_is_from": "the Materials Project"}, {"formula": "Bi", "share_of_atoms": 0.062}], "energy_above_that_mixture_meV_per_atom": 11}, "structure": {"cell": {"a": 4.457, "c": 20.1}, "sites": [["La", "2g", 0, 0.5, 0.135], ["La", "2g", 0, 0.5, 0.632], ["Ni", "2e", 0, 0, 0.2508], ["Ni", "2f", 0.5, 0.5, 0.251], ["Bi", "1a", 0, 0, 0], ["Bi", "1b", 0.5, 0.5, 0], ["Bi", "1c", 0.5, 0.5, 0.5], ["Sb", "1d", 0, 0, 0.5], ["Sb", "2g", 0, 0.5, 0.3128], ["Sb", "2g", 0, 0.5, 0.8109]], "relaxed_in": "r²SCAN+rVV10", "before_relaxation": {"source": "a guess, made by putting other elements into another crystal's structure, and relaxing or resizing it with learned potentials", "space_group": "P-4m2", "cell": {"a": 4.483, "c": 20.007}, "sites": [["La", "2g", 0, 0.5, 0.1348], ["La", "2g", 0, 0.5, 0.6326], ["Ni", "2e", 0, 0, 0.2497], ["Ni", "2f", 0.5, 0.5, 0.2498], ["Bi", "1a", 0, 0, 0], ["Bi", "1b", 0.5, 0.5, 0], ["Bi", "1c", 0.5, 0.5, 0.5], ["Sb", "1d", 0, 0, 0.5], ["Sb", "2g", 0, 0.5, 0.3118], ["Sb", "2g", 0, 0.5, 0.8121]]}}, "notes_on_the_results": {"notes": ["The values with spin–orbit coupling rest on a further run, with no atom moved. All the others leave it out. The coupling's change in the states at the Fermi level is only rough, above all near a band's edge, since its tetrahedra aren't corrected for the bands' curvature.", "The formation energy is relative to double hcp La, ferromagnetic fcc Ni, rhombohedral Bi and rhombohedral Sb.", "The relaxed crystal is itself among the listed phases, one built by analogy with a form of Ce₄Ni₄Bi₃Sb₅.", "No lower state came from starting with parallel or opposed spins."], "on_the_method": {"known_error": "On compounds with a large volume per atom in our tests, it missed measured formation enthalpies by 0.06 eV per atom and volumes by 1.7% on average. Its competing phases and elements may have used any of our builds. Put on one zero, their energies agreed within 0.13 meV per atom in nine of ten, but about one magnetic run in fifty ended in another state."}}, "run_times": {"relaxation_and_ground_state": ["The learned potential PET-OMat, first guess at the structure, which DFT may not use (16 atoms): 14 s on 4 vCPUs (AMD EPYC).", "r²SCAN+rVV10 single point, 4 runs (16 atoms): from 31 s (100 k-points, light settings) to 44 s (32 k-points, spin-polarised) on 4 vCPUs (Intel Xeon), summing to 2.4 min.", "r²SCAN+rVV10 single point, 9 runs: from 13 s (16 atoms, 98 k-points, spin-polarised, light settings) to 62 s (32 atoms, 64 k-points, spin-polarised, light settings) on 16 vCPUs, summing to 3.9 min.", "r²SCAN+rVV10 relaxation, 2 runs (16 atoms, 5 steps): 18 s (98 k-points) and 29 s (256 k-points) on 16 vCPUs (AMD EPYC).", "r²SCAN+rVV10 single point with band energies (16 atoms, 128 k-points, bands at 70 k-points): 29 s on 16 vCPUs (AMD EPYC).", "r²SCAN+rVV10 single point with density of states (16 atoms, 50 k-points, 400-point k-mesh for the density of states): 13 s on 16 vCPUs (AMD EPYC).", "r²SCAN+rVV10+SOC single point with density of states (16 atoms, 50 k-points, 400-point k-mesh for the density of states): 60 s on 16 vCPUs (AMD EPYC).", "Together these used 1.9 vCPU-hours."]}}